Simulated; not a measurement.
{"formula": "RbPb2Cl5", "space_group": "P2_1/c", "property": "the band gap in the modified Becke–Johnson potential, a semilocal stand-in for a hybrid", "method": {"name": "the mBJ potential, starting from the crystal as relaxed in r²SCAN+rVV10", "program": "VASP 6.6.1", "run_in": "mBJ", "in_general": "Tran and Blaha's potential (2009) is made for gaps. It is self-consistent on the ground state's structure and magnetic order, without spin–orbit coupling. In our tests against measured gaps, it erred by 0.2 eV without bias for 29 common s–p semiconductors, where r²SCAN was 0.55 too low. mBJ averaged 0.7 too low for wide-gap insulators, 0.4 for empty d shells and 1.3 for copper(I). Open d shells can be far off. VASP gives the potential and its levels, and our own scripts find the band edges.", "caveats": ["The authors of mBJ fitted its two parameters to the measured band gaps of 23 solids, and this crystal may have been among them."]}, "structure": {"cell": {"a": 8.969, "b": 7.933, "c": 12.452, "beta": 90.12}, "sites": [["Rb", "4e", 0.0097, 0.0602, 0.3322], ["Pb", "4e", 0.2485, 0.566, 0.4935], ["Pb", "4e", 0.4941, -0.0138, 0.6748], ["Cl", "4e", 0.0414, 0.1808, 0.0753], ["Cl", "4e", 0.2768, 0.152, 0.8102], ["Cl", "4e", 0.2712, 0.6859, 0.7212], ["Cl", "4e", 0.2825, 0.5418, 0.9985], ["Cl", "4e", 0.4569, 0.1676, 0.0966]], "relaxed_in": "r²SCAN+rVV10", "starting_structure": "a guess, made by putting other elements into another crystal's structure, and relaxing or resizing it with learned potentials"}, "values": {"band_gap_in_mBJ_in_eV": 4.78, "excess_of_the_least_direct_gap_over_the_band_gap_in_mBJ_in_eV": 0.12}, "notes_on_the_results": {"notes": ["Band gap in mBJ, by VASP, on the structure that r²SCAN+rVV10 gave: 4.78 eV, indirect, from Γ to a point near k = (0.11, 0.39, 0.37). The least direct gap is 4.89 eV, at a point near k = (0.12, 0.29, 0.18). Here k is in the reciprocal axes of the conventional cell.", "The potential's strength c, which follows from the cell's mean of |∇ρ|/ρ, is 1.34. Becke and Johnson's own potential has c = 1.", "Band gap in r²SCAN+rVV10 itself, by our DFT code in the ground state: 4.02 eV, indirect, from Γ to a point near k = (0.05, 0.42, 0.36)."]}, "run_times": {"this_calculation": ["VASP, mBJ ground state and band-edge search (32 atoms, 12 k-points): 46 min on 16 vCPUs (Intel Xeon)."]}}